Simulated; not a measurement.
{"formula": "Ca2LaGeN", "space_group": "P4/mmm", "property": "band gap", "method": {"name": "HSE06, without phonons or spin–orbit coupling", "program": "dft", "known_error": "In our tests HSE06 closed several narrow gaps, of up to 0.3 eV, and an optical one of 0.75 eV. A zero can also be false where the real crystal has a lower symmetry."}, "notes": ["The calculation keeps the crystal's symmetry, so it could miss a gap that needs orbitals or charges to order, or atoms to pair."], "caution": "The crystal's structure or ground state is in some doubt; see the notes after the results.", "structure": {"cell": {"a": 4.802, "c": 5.012}, "sites": [["Ca", "2e", 0, 0.5, 0.5], ["La", "1a", 0, 0, 0], ["Ge", "1c", 0.5, 0.5, 0], ["N", "1b", 0, 0, 0.5]], "relaxed_in": "r²SCAN", "starting_structure": "a calculated one from the Alexandria database"}, "values": {"band_gap_eV": 0.0}, "ground_state": {"method": "r²SCAN", "program": "dft", "energy_above_hull_meV_per_atom": 0, "band_gap_eV": 0.0, "magnetic_order": "none"}, "notes_on_the_results": {"notes": ["The valence and conduction bands overlap, by at least 0.43 eV.", "The remaining notes are on the crystal's structure and ground state.", "The ground state's bands, in r²SCAN, touch or overlap only slightly, and that functional can close a real gap."]}, "run_times": {"this_property": ["HSE06 single point with band energies (5 atoms, 128 k-points, bands at 2 k-points): 26 s on 16 vCPUs (AMD EPYC)."]}}